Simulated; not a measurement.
{"formula": "Cu2WO4", "space_group": "P-1", "property": "spin–orbit splittings at the band edges", "method": {"name": "r²SCAN with spin–orbit coupling", "program": "dft", "known_error": "In our tests on 11 semiconductors with no atom heavier than tellurium, r²SCAN's split-off energies were typically 5% under the measured ones (in Carrier and Wei, arXiv:cond-mat/0403409), while its gaps are usually too narrow, and its spin splittings have had only one test against measurement (Sakano et al., arXiv:1205.3005)."}, "notes": ["The bands, and so the gap, were made self-consistent with spin–orbit coupling, with no atom moved.", "The crystal has an inversion, which with time reversal keeps every level twofold, so no band's spins are split.", "Coordinates of k are in the reciprocal axes of the conventional cell.", "The remaining notes are on the crystal's structure and ground state.", "r²SCAN binds monovalent Cu in oxides too weakly against divalent Cu and the metal, by about 0.1 eV for each Cu atom in our test against measurement. So it makes Cu₂O unstable against CuO and Cu, though the real one is stable.", "r²SCAN puts Cu's and Ag's filled d levels too high, so such a compound's gap is typically 0.8 to 1.5 eV too narrow, and can close."], "caution": "The crystal's structure or ground state is in some doubt; see the notes after the results.", "values": {"r²SCAN_gap_without_the_coupling_eV": 1.3, "r²SCAN_gap_with_the_coupling_eV": 1.25, "valence_top_at": "zone-boundary point k = (0, 0.5, 0)", "conduction_bottom_at": "near k = (0.1, 0.44, −0.04)", "valence_spin_splitting_meV": 0, "valence_spin_splitting_coefficient_α_eV_Å": 0, "conduction_spin_splitting_meV": 0, "conduction_spin_splitting_coefficient_α_eV_Å": 0}, "measured": ["Measured on Cu2WO4 (P1): band gap 1.97 eV (powder, diffuse reflectance)."], "structure": {"cell": {"a": 5.861, "b": 7.891, "c": 8.141, "alpha": 110.18, "beta": 95.09, "gamma": 92.99}, "sites": [["Cu", "1a", 0, 0, 0], ["Cu", "1b", 0, 0, 0.5], ["Cu", "2i", 0.1282, 0.3616, 0.048], ["Cu", "2i", 0.1429, 0.2423, 0.3368], ["Cu", "2i", 0.2192, 0.7041, 0.4012], ["W", "2i", 0.3476, 0.638, 0.7748], ["W", "2i", 0.4913, 0.072, 0.82], ["O", "2i", 0.1342, 0.6644, 0.6026], ["O", "2i", 0.139, 0.5417, 0.8756], ["O", "2i", 0.2494, 0.0651, 0.6695], ["O", "2i", 0.28, 0.8216, 0.2472], ["O", "2i", 0.2921, 0.9226, 0.9488], ["O", "2i", 0.4196, 0.287, 0.0085], ["O", "2i", 0.4341, 0.1735, 0.2867], ["O", "2i", 0.4891, 0.4537, 0.6582]], "relaxed_in": "r²SCAN", "starting_structure": "a calculated one from the Open Quantum Materials Database"}, "ground_state": {"method": "r²SCAN", "program": "dft", "energy_above_hull_meV_per_atom": 54, "magnetic_order": "none"}, "notes_on_the_results": {"notes": ["Without the coupling, neither edge is a threefold level that lies clear of the other bands, so no split-off energy is given.", "The remaining notes are on the crystal's structure and ground state.", "The crystal's relaxation began in space group P1 with 28 atoms in the primitive cell, and ended within 0.03 Å of the higher symmetry of space group P-1.", "Learned potentials relaxed some other structures of this formula and put them higher, and DFT didn't calculate them, so one may still be lower."]}, "run_times": {"this_property": ["r²SCAN+SOC single point with band energies (28 atoms, 36 k-points, with a search for the band edges over many further k-points): 72 s on 16 vCPUs (AMD EPYC)."]}}